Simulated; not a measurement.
{"formula": "MgZn3Se4", "space_group": "P-43m", "property": "point defect", "of": {"defect": "interstitial H"}, "method": {"name": "HSE06 supercell at one k-point, with the atoms relaxed from where r²SCAN left them after a search in PBEsol, and corrected for its size, with r²SCAN's changes of energy in a larger supercell of 96 atoms", "program": "VASP 6.6.1, with our DFT code for the band gap and the permittivities, and pydefect 0.10.1 for the correction", "known_error": "Hydrogen's levels were 0.09 eV from measured ones on average in eight semiconductors; those tests had no larger supercell and no relaxation in the hybrid."}, "notes": ["Only its likeliest places were calculated, so a lower one may have been missed. Only the nearest neighbours are listed, so longer bonds may be left out.", "The remaining notes are on the crystal's structure and ground state.", "The gap in r²SCAN is typically 20 to 30% too narrow, by our tests."], "caution": "Some of these results are doubtful; see the notes after them.", "values": {"host_band_gap_eV": 2.63, "stable_charges": [1, -1], "transition_levels": [{"charges": "+1/-1", "above_valence_band_eV": 1.83, "below_conduction_band_eV": 0.8}]}, "structure": {"cell": {"a": 5.738}, "sites": [["Mg", "1a", 0, 0, 0], ["Zn", "3c", 0, 0.5, 0.5], ["Se", "4e", 0.2562, 0.2562, 0.2562]], "relaxed_in": "r²SCAN", "starting_structure": "an ordered model of a disordered alloy, made by putting other elements into a structure from the Materials Project or the Crystallography Open Database and relaxing it with the learned potential PET-OMat"}, "ground_state": {"method": "r²SCAN", "program": "our DFT code", "energy_above_hull_meV_per_atom": 14, "magnetic_order": "none"}, "notes_on_the_results": {"notes": ["Charges from +1 to −1 were calculated, in a supercell of 48 atoms whose images lie 9.9 Å apart. There, at one mean-value k-point, away from Γ, VASP relaxed 13 defect structures with PBEsol, and then, with r²SCAN, the best at each charge that the defect held. A relaxation stops, often at its first step in the second functional, once it is predicted to gain under 4 meV more in the first or 8 meV in the second, and that gain is counted. One that runs out of steps may have up to 50 meV left. The size correction (after Kumagai and Oba) uses a static permittivity of 8.8.", "VASP then relaxed the perfect cell and four of the defect's structures in HSE06, on the same lattice. The perfect cell's atoms moved by up to 0.01 Å, which gained 0.00 eV, and the defect's structures were given the same moves beforehand. The valence-band top is the perfect cell's highest level, moved by r²SCAN's step from its k-point to the true top, and the gap of 2.6 eV is HSE06's by our DFT code.", "With r²SCAN, VASP also relaxed the states that are stable or nearly so in a larger supercell, of 96 atoms whose images lie 14.1 Å apart, and corrected them likewise. That changed their energies by −0.02 eV at +1, −0.07 eV at 0 and −0.01 eV at −1. HSE06 wasn't run in that cell, and its energies at those charges are given the same changes.", "As the Fermi level rises through the gap, the defect's charge goes from +1 to −1. (+1/−1) lies 1.83 eV above the valence-band top and 0.80 eV below the conduction-band bottom. It takes more than one electron at once (negative U), and there the charge 0 lies 0.57 eV higher.", "Counting from the valence-band top, the study from r²SCAN's energies, in the same gap, has (+1/−1) at 1.73 eV.", "At a charge of +1, it has 1 Se at 1.48 Å, and one Zn atom has moved 0.7 Å away from it. At a charge of −1, it has 1 Zn at 1.67 Å and 1 Mg at 1.95 Å, and one Zn atom has moved 0.9 Å towards it.", "The defect's own relaxation in HSE06 gained 0.01 eV at +1, 0.03 eV at 0 and 0.02 eV at −1.", "From H₂ gas at 1000 K and 1 bar, whatever else that would form, H⁺ costs 0.51 eV with the Fermi level at the valence-band top.", "HSE06 often makes so wide a gap too narrow, by a few tenths of an eV or, in the widest, by over 2 eV, so levels may lie further from one edge or both than is given, and one just inside the true gap may be missed.", "Another form of this crystal is 2 meV per atom lower, so this one may be unstable to a distortion that this supercell can't hold."]}, "run_times": {"this_property": ["Our DFT code, r²SCAN single point (8 atoms, 54 k-points): 3 s on 4 vCPUs (AMD EPYC 9R45).", "Our DFT code, HSE06 single point (8 atoms, 54 k-points): 18 s on 16 vCPUs (AMD EPYC).", "Our DFT code, r²SCAN single point with band energies (8 atoms, 5×5×5 k-mesh, bands at 4 k-points): 8 s on 4 vCPUs (AMD EPYC).", "Our DFT code, r²SCAN DFPT Γ-point phonons, permittivity and Born charges with their ground state (8 atoms, 5×5×5 k-mesh, further k-points of its own for the field's response): 76 s on 4 vCPUs (Intel Xeon 6975P-C).", "pydefect, finite-size charge corrections, 22 runs: 1 to 4 s each on 4 vCPUs, summing to 47 s.", "Its runs, timed or not, include those on the perfect crystal, and the semilocal search for the defect's structures."]}}